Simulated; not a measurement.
{"formula": "Ti3Ni4Bi4", "space_group": "I-42m", "property": "spin–orbit splittings at the band edges", "method": {"name": "r²SCAN with spin–orbit coupling", "program": "dft", "known_error": "In our tests on 11 semiconductors with no atom heavier than tellurium, r²SCAN's split-off energies were typically 5% under the measured ones (in Carrier and Wei, arXiv:cond-mat/0403409), while its gaps are usually too narrow, and its spin splittings have had only one test against measurement (Sakano et al., arXiv:1205.3005)."}, "notes": ["The bands, and so the gap, were made self-consistent with spin–orbit coupling, with no atom moved.", "Coordinates of k are in the reciprocal axes of the conventional cell.", "The remaining notes are on the crystal's structure and ground state.", "Without spin–orbit coupling, the gap in r²SCAN of a compound of Pb, Bi or Po can be far wider than the real one, as it is in PbTe and Bi₂Te₃."], "caution": "Some of these results are doubtful; see the notes after them.", "values": {"r²SCAN_gap_without_the_coupling_eV": 0.59, "r²SCAN_gap_with_the_coupling_eV": 0.51, "valence_top_at": "near k = (0.52, 0.47, 0.01)", "conduction_bottom_at": "zone-boundary point k = (0, 0, 1)", "valence_spin_splitting_meV": 29, "valence_spin_splitting_coefficient_α_eV_Å": 0.42, "conduction_spin_splitting_meV": 0, "conduction_spin_splitting_coefficient_α_eV_Å": "under 0.05"}, "structure": {"cell": {"a": 6.024, "c": 11.875}, "sites": [["Ti", "2a", 0, 0, 0], ["Ti", "4d", 0, 0.5, 0.25], ["Ni", "8i", 0.2308, 0.2308, 0.1303], ["Bi", "4c", 0, 0.5, 0], ["Bi", "4e", 0, 0, 0.2702]], "relaxed_in": "r²SCAN", "starting_structure": "a calculated one from the Open Quantum Materials Database"}, "ground_state": {"method": "r²SCAN", "program": "dft", "energy_above_hull_meV_per_atom": 0, "magnetic_order": "none"}, "notes_on_the_results": {"notes": ["In so narrow a gap the coupling may have inverted the bands, which this calculation doesn't check.", "Without the coupling, neither edge is a threefold level that lies clear of the other bands, so no split-off energy is given.", "Spins at the valence edge: the band's two branches lie 29 meV apart. The edge lies 0.035 Å⁻¹ from the zone-boundary point k = (0.5, 0.5, 0), where time reversal makes them meet, and 7.6 meV higher than the band there. Near that point they part by 2αk, with a linear coefficient α of 0.42 eV Å along [1 −1 0] and next to nothing across it. The spins keep mostly to one axis, along [1 1 0]. Their component along it makes up 100% of their squared length, with each direction of k weighted by its splitting squared. The points that are equivalent to it, or nearly, have other axes, and over them all the share is 50%. Rashba's pattern makes up 45% of the spins' squared length, with the same weights.", "Spins at the conduction edge: the band's two branches lie within 1 meV of each other. Near the zone-boundary point k = (0, 0, 1) they have no splitting that is linear in k, or one with a coefficient under 0.05 eV Å. The fit gives about 0.047, which is too small to be resolved here."]}, "run_times": {"this_property": ["r²SCAN+SOC single point with band energies (11 atoms, 75 k-points, with a search for the band edges over many further k-points): 56 s on 16 vCPUs (AMD EPYC)."]}}